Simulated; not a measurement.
{"formula": "BaSrCu10", "space_group": "Pmmm", "property": "optical response and colour of a metal", "method": {"name": "r²SCAN", "program": "dft", "known_error": "In our tests on 21 metals, its reflectance near 633 nm missed the measured one by 4 percentage points in the median, but by 19 to 28 in copper, TiN and AuAl₂, and in an earlier test by 38 in VN."}, "notes": ["The spectrum is that of independent particles, without local fields or spin–orbit coupling. The free electrons' damping isn't calculated, but taken as 0.1 eV. The transitions between bands are smeared by 0.1 eV, and their lifetimes, which would smooth peaks and dips, are left out.", "A reflectance is a flat surface's at normal incidence, and the colour is that of its mirror reflection in daylight. They and ε are means over polarisations. The film is free-standing and has that mean ε, and the sunlight is AM1.5G. The sphere is far smaller than the wavelength, and a value for a range is a mean over photon energy.", "r²SCAN puts the filled d bands of Cu too high, so any transitions from them begin too low, in a true metal by some tenths of an eV.", "The lowest plasmon is taken as the first energy at which ε₁ rises through zero with an ε₂ under 2, or under 5 if that zero is sharp. The strongest peak of energy loss can lie far higher."], "values": {"unscreened_plasma_energy_of_free_electrons_eV": 4.4, "least_unscreened_plasma_energy_over_polarisations_eV": 3.41, "polarisation_of_plasmon_and_onset": "along a", "lowest_plasmon_eV": 7.03, "interband_onset_eV": null, "reflectance_percent": {"450 nm": 53, "550 nm": 57, "633 nm": 62, "650 nm": 64}, "permittivity_at_633_nm": {"ε1": -7.3, "ε2": 9.7}, "interband_ε2": {"0.5 eV": 99, "0.75 eV": 53, "1 eV": 29, "1.25 eV": 19, "1.5 eV": 13, "2 eV": 9.7, "3 eV": 7.1, "5 eV": 4.9}, "plasmonic_quality_−ε1/ε2_at_633_nm": 0.75, "colour_CIELAB": {"L*": 81, "a*": 1, "b*": 5, "C*": 5}, "sunlight_absorbed_by_an_opaque_piece_percent": 31, "daylight_through_a_10_nm_film_percent": 39, "width_of_hyperbolic_range_eV": 0.0, "absorption_of_a_small_sphere_in_water_um2_per_um3": {"400 to 700 nm": 28, "700 to 1350 nm": 4.2}, "mean_interband_ε2_from_800_to_2500_nm": 37}, "structure": {"cell": {"a": 3.959, "b": 5.313, "c": 9.207}, "sites": [["Ba", "1a", 0, 0, 0], ["Sr", "1g", 0, 0.5, 0.5], ["Cu", "1d", 0.5, 0, 0.5], ["Cu", "1f", 0.5, 0.5, 0], ["Cu", "2q", 0, 0, 0.3378], ["Cu", "2r", 0, 0.5, 0.1714], ["Cu", "4v", 0.5, 0.2545, 0.2575]], "relaxed_in": "r²SCAN", "starting_structure": "a calculated one from the Alexandria database"}, "ground_state": {"method": "r²SCAN", "program": "dft", "energy_above_hull_meV_per_atom": 37, "magnetic_order": "none"}, "notes_on_the_results": {"notes": ["The free electrons' plasma energy is 4.40 eV (5.7 along a, 3.4 along b and 3.8 along c). The plasmon is given for light polarised along a, where the crystal conducts best. With the transitions between bands, the lowest plasmon lies at 7.03 eV, where that polarisation's ε₁ rises through zero and ε₂, with the free electrons' part, is 1.8. By axis, the lowest plasmons are: 7.03 eV along a, none under 8 eV along b and none under 8 eV along c.", "For light polarised along a, the ε₂ of the transitions between bands is already over 1 at 0.3 eV, the lowest energy that is looked at, so no onset is given. A clear window, in which it stays under 1 just above the plasmon, is looked for only where the plasmon lies under 5 eV.", "At 633 nm, by axis, ε is −10 + 7.9i along a, −5.9 + 10i along b and −5.9 + 11i along c. Depending on the polarisation, it reflects 71% along a, 58% along b and 58% along c, a contrast of 13 points.", "The absorption of a small sphere of it in water has no strong, clear peak between 0.5 and 5 eV, but rises to 98 μm² per μm³ by 5 eV. The sphere's plasmon needs ε₁ near −3.5 and a small ε₂.", "From 7.03 eV to 8 eV, the highest that is looked at, ε₁ is negative for one polarisation and positive for another. But to count as hyperbolic it has to be larger in size than ε₂ in both, and no such range is 0.05 eV wide. Within that stretch it comes nearest at 7.96 eV, where ε is 0.41 + 1.9i along a, −0.50 + 2.3i along b and −0.43 + 2.4i along c."]}, "run_times": {"this_property": ["r²SCAN single point with independent-particle optics (12 atoms, 288 k-points, 144-point k-mesh for the optics, 176 bands, k·p interpolation between the k-points): 2.4 min on 4 vCPUs (AMD EPYC)."]}}